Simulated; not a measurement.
{"formula": "SnP2O6", "space_group": "C2/c", "property": "Mössbauer parameters", "of": {"nucleus": "119Sn"}, "method": {"name": "r²SCAN", "program": "dft", "known_error": "In our tests its isomer shifts missed 27 measured ones by 0.12 mm/s on average, and its splittings were typically a quarter off, and too large for tin(II)."}, "notes": ["The parameters are for atoms at rest. Velocities are for the γ ray of 23.87 keV. The splitting has the sign of eQVzz, for the excited level's tabulated quadrupole moment Q of −132 mb (Stone, IAEA, INDC(NDS)-0833, 2021). A site's number counts its element's sites in the structure's order.", "The isomer shift is against CaSnO₃ or SnO₂, from the density at the nucleus by a straight line that is fitted to the measured shifts of 27 sites. How well it ranks similar crystals hasn't been tested.", "Spin–orbit coupling is left out, which can move the gradients at and beside Sn. In our tests it moved some heavy elements' by next to nothing, and Bi's in Bi₂Se₃ by over half.", "The remaining notes are on the crystal's structure and ground state.", "The gap in r²SCAN is typically 20 to 30% too narrow, by our tests."], "caution": "The crystal's structure or ground state is in some doubt; see the notes after the results.", "values": {"sites": {"Sn1": {"isomer_shift_mm_per_s": 4.65, "quadrupole_splitting_mm_per_s": 0.47, "Vzz_1e21_V_per_m2": -5.66, "asymmetry": 0.06, "Vzz_axis": "at 64° to its shortest bond (to O)"}, "Sn2": {"isomer_shift_mm_per_s": 3.99, "quadrupole_splitting_mm_per_s": 1.51, "Vzz_1e21_V_per_m2": -17.4, "asymmetry": 0.55, "Vzz_axis": "along b"}}, "mean_isomer_shift_mm_per_s": 4.32}, "structure": {"cell": {"a": 13.459, "b": 9.277, "c": 11.206, "beta": 122.23}, "sites": [["Sn", "4c", 0.25, 0.25, 0], ["Sn", "4e", 0, 0.4957, 0.25], ["P", "8f", -0.0132, 0.2028, 0.4525], ["P", "8f", 0.1869, 0.0282, 0.6718], ["O", "8f", 0.0489, 0.2333, 0.9452], ["O", "8f", 0.0106, 0.3269, 0.3861], ["O", "8f", 0.1071, 0.101, 0.1728], ["O", "8f", 0.1017, 0.1046, 0.5223], ["O", "8f", 0.219, 0.1238, 0.7925], ["O", "8f", 0.2164, 0.4658, 0.8419]], "relaxed_in": "r²SCAN", "starting_structure": "a calculated one from the Materials Project"}, "ground_state": {"method": "r²SCAN", "program": "dft", "energy_above_hull_meV_per_atom": 69, "magnetic_order": "none"}, "notes_on_the_results": {"notes": ["By Löwdin's projections, Sn1's valence shell holds 1.92 s and 0.97 p electrons, of which the p orbital along the axis of Vzz holds 0.36 electrons, and the two across it 0.31 each on average; Sn2's valence shell holds 1.83 s and 1.05 p electrons, of which the p orbital along the axis of Vzz holds 0.45 electrons, and the two across it 0.30 each on average. These counts move charge from anions to cations, so they compare only between sites with like neighbours, and to about 0.03 electron. In our tests an imbalance of under 0.2 electron followed the gradient poorly. In a few test crystals an s electron was worth about +3.6 mm/s of shift, and a p electron −0.4.", "The remaining notes are on the crystal's structure and ground state.", "The crystal's relaxation moved far from the starting structure.", "Another structure of this formula, one from the Materials Project in space group Pbca, lies 55 meV per atom below the crystal."]}, "run_times": {"this_property": ["r²SCAN single point with electric field gradients (36 atoms, 64 k-points): 21 s on 16 vCPUs (Intel Xeon).", "r²SCAN single point (36 atoms, 64 k-points): 17 s on 16 vCPUs (AMD EPYC).", "Together these used 10 vCPU-minutes."]}}